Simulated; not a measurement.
{"formula": "C2HCsN8", "space_group": "Pc", "property": "refractive index and optical absorption", "method": {"name": "r²SCAN+rVV10 by independent particles, moved to HSE06's gap, without excitons, local fields, phonons or spin–orbit coupling", "program": "dft", "known_error": "In our tests on 54 crystals with direct gaps over 1.2 eV, it missed the refractive index measured below the gap by 3% on average, while Abbe numbers were about a quarter too high, and absorption near the edge was often only half the measured."}, "notes": ["Local fields, which are strong in a molecule or a molecular ion, would lower the index most along its bonds, and can halve the birefringence.", "Coordinates of k are in the reciprocal axes of the conventional cell.", "The remaining notes are on the crystal's structure and ground state.", "The gap in r²SCAN+rVV10 is typically 20 to 30% too narrow, by our tests."], "structure": {"cell": {"a": 4.585, "b": 8.644, "c": 16.222, "beta": 95.04}, "sites": [["Cs", "2a", 0, 0.019, 0], ["Cs", "2a", 0.213, 0.4645, 0.6121], ["C", "2a", 0.5132, 0.2861, 0.8329], ["C", "2a", 0.607, 0.2628, 0.3522], ["C", "2a", 0.6242, 0.2414, 0.2648], ["C", "2a", 0.7081, 0.2095, 0.7808], ["N", "2a", 0.0283, 0.061, 0.7407], ["N", "2a", 0.1999, 0.4306, 0.8743], ["N", "2a", 0.2941, 0.346, 0.9386], ["N", "2a", 0.3287, 0.3988, 0.8069], ["N", "2a", 0.4176, 0.1893, 0.3964], ["N", "2a", 0.4523, 0.1462, 0.2169], ["N", "2a", 0.4949, 0.2526, 0.9137], ["N", "2a", 0.4719, 0.2454, 0.4729], ["N", "2a", 0.5297, 0.1568, 0.1397], ["N", "2a", 0.685, 0.3481, 0.4747], ["N", "2a", 0.7429, 0.2563, 0.1411], ["N", "2a", 0.7277, 0.2436, 0.7008], ["N", "2a", 0.7742, 0.3614, 0.3991], ["N", "2a", 0.8076, 0.3119, 0.2181], ["N", "2a", 0.8922, 0.0966, 0.8072], ["N", "2a", 0.9314, 0.1478, 0.6772], ["H", "2a", 0.0329, 0.4832, 0.3789], ["H", "2a", 0.2811, 0.067, 0.2314]], "relaxed_in": "r²SCAN+rVV10", "starting_structure": "a calculated one from the Materials Cloud three-dimensional crystals database, as copied in the data set Massive Atomic Diversity"}, "values": {"refractive_index_at_long_wavelengths": 1.75, "electronic_permittivity": 3.07, "refractive_index_at_589_nm": 1.79, "refractive_index_at_589_nm_by_polarisation": {"at 23° from a": 1.71, "along b": 1.71, "at 18° from c": 1.93}, "birefringence_at_long_wavelengths": 0.2, "birefringence_at_589_nm": 0.218, "abbe_number": 33, "onset_of_direct_absorption_at_1_per_μm_eV": 5.08, "onset_above_band_gap_eV": 0.0, "onset_of_direct_absorption_at_10_per_μm_eV": 5.44, "direct_absorption_at_589_nm_per_μm": 0, "efficiency_of_an_ideal_solar_cell_0.5_μm_thick_by_direct_absorption_percent": 0.0}, "ground_state": {"method": "r²SCAN+rVV10", "program": "dft", "energy_above_hull_meV_per_atom": 217, "magnetic_order": "none"}, "notes_on_the_results": {"notes": ["Every transition is moved up by 0.91 eV, which makes the least direct gap 5.08 eV, as in HSE06. That is also its band gap.", "The transition across r²SCAN+rVV10's least direct gap, at the zone-boundary point k = (0.5, 0, 0), is weak: its Kane energy 2|p|²/m is 0.51 eV, as a mean over polarisations. Several states lie at each end, and the Kane energy is summed over those at one end. The first transition at that point whose mean Kane energy is 1 eV or more lies 0.45 eV higher.", "Some polarisation reaches 1 per μm at 5.08 eV, and at 5.22 eV all of them do, a spread of 0.14 eV. The first polarisation lies at 14° from a and the last at 28° from c, 82° apart.", "Up to 12 eV, the mean ε₂, smoothed by 0.1 eV, has peaks of 3.8 at 5.6 eV, 3.9 at 5.9 eV, 3.0 at 6.6 eV and 3.9 at 7.8 eV.", "The onsets share the error of HSE06's gap. In our tests on crystals other than halides to which it gave 4 to 6 eV, HSE06 missed 14 measured band gaps by 0.4 eV on average, nearly always too narrow, and 28 edges of absorption by as much, either way."]}, "run_times": {"this_property": ["HSE06 single point with band energies (48 atoms, 18 k-points, bands at 6 k-points): 36 s on 32 vCPUs (AMD EPYC).", "r²SCAN+rVV10 single point with independent-particle optics (48 atoms, 36 k-points, 18-point k-mesh for the optics, 255 bands, k·p interpolation between the k-points): 61 s on 16 vCPUs (AMD EPYC).", "r²SCAN+rVV10 single point with independent-particle optics (48 atoms, 36 k-points, 1 k-point for the optics, 81 empty bands): 60 s on 16 vCPUs (AMD EPYC).", "Together these used 51 vCPU-minutes."]}}